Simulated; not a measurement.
{"formula": "Ca3YS4", "space_group": "Cmmm", "property": "optical response and colour of a metal", "method": {"name": "r²SCAN", "program": "dft", "known_error": "In our tests on 21 metals, its reflectance near 633 nm missed the measured one by 4 percentage points in the median, but by 19 to 28 in copper, TiN and AuAl₂, and in an earlier test by 38 in VN."}, "notes": ["The spectrum is that of independent particles, without local fields or spin–orbit coupling. The free electrons' damping isn't calculated, but taken as 0.1 eV. The transitions between bands are smeared by 0.1 eV, and their lifetimes, which would smooth peaks and dips, are left out.", "A reflectance is a flat surface's at normal incidence, and the colour is that of its mirror reflection in daylight. They and ε are means over polarisations. The film is free-standing and has that mean ε, and the sunlight is AM1.5G. The sphere is far smaller than the wavelength, and a value for a range is a mean over photon energy. The dip is the lowest clear local minimum from 390 to 750 nm, and its place is only rough.", "The lowest plasmon is taken as the first energy at which ε₁ rises through zero with an ε₂ under 2, or under 5 if that zero is sharp. The strongest peak of energy loss can lie far higher."], "values": {"unscreened_plasma_energy_of_free_electrons_eV": 3.55, "least_unscreened_plasma_energy_over_polarisations_eV": 3.33, "polarisation_of_plasmon_and_onset": "along c", "lowest_plasmon_eV": 1.67, "interband_onset_eV": 4.07, "width_of_clear_window_above_plasmon_eV": 2.4, "reflectance_percent": {"450 nm": 10, "550 nm": 6, "633 nm": 3, "650 nm": 2}, "permittivity_at_633_nm": {"ε1": 1.7, "ε2": 0.5}, "dip_in_reflectance": {"wavelength_nm": 670, "reflectance_percent": 2}, "interband_ε2": {"0.5 eV": 0.06, "0.75 eV": 0.03, "1 eV": 1.4, "1.25 eV": 0.88, "1.5 eV": 0.51, "2 eV": 0.32, "3 eV": 0.19, "5 eV": 4.2}, "colour_CIELAB": {"L*": 29, "a*": -4, "b*": -15, "C*": 16}, "sunlight_absorbed_by_an_opaque_piece_percent": 65, "daylight_through_a_10_nm_film_percent": 94, "width_of_hyperbolic_range_eV": 0.0, "absorption_of_a_small_sphere_in_water_um2_per_um3": {"400 to 700 nm": 2.5, "700 to 1350 nm": 31}, "mean_interband_ε2_from_800_to_2500_nm": 0.59}, "structure": {"cell": {"a": 7.984, "b": 11.282, "c": 3.972}, "sites": [["Ca", "2a", 0, 0, 0], ["Ca", "4f", 0.25, 0.25, 0.5], ["Y", "2b", 0.5, 0, 0], ["S", "4h", 0.2548, 0, 0.5], ["S", "4i", 0, 0.2532, 0]], "relaxed_in": "r²SCAN", "starting_structure": "a calculated one from the Alexandria database"}, "ground_state": {"method": "r²SCAN", "program": "dft", "energy_above_hull_meV_per_atom": 15, "magnetic_order": "none"}, "notes_on_the_results": {"notes": ["The free electrons' plasma energy is 3.55 eV (3.5 along a, 3.3 along b and 3.8 along c). The plasmon is given for light polarised along c, where the crystal conducts best. With the transitions between bands, the lowest plasmon lies at 1.67 eV, where that polarisation's ε₁ rises through zero and ε₂, with the free electrons' part, is 0.38. By axis, the lowest plasmons are: 1.55 eV along a, 1.59 eV along b and 1.67 eV along c.", "Up to 8 eV, the mean ε₂ of the transitions between bands has local peaks of 1.6 at 1.1 eV, 4.9 at 4.7 eV and 7.7 at 6.8 eV. For light polarised along c, the ε₂ of the transitions between bands first reaches 1 at 4.07 eV. It stays under 1 from the plasmon up to 4.07 eV, which is a clear window of 2.40 eV.", "At 633 nm, depending on the polarisation, it reflects 4% along a, 3% along b and 1% along c, a contrast of 2 points by the unrounded values.", "Between 0.5 and 5 eV, a small sphere of it in water absorbs with its most prominent peak at 1.30 eV, where its cross-section for each volume is 102 μm² per μm³ and ε is −3.5 + 0.69i for the polarisation that absorbs most. The sphere's plasmon needs ε₁ near −3.5 and a small ε₂.", "From 1.55 eV to 1.67 eV, ε₁ is negative for one polarisation and positive for another. But to count as hyperbolic it has to be larger in size than ε₂ in both, and no such range is 0.05 eV wide. Within that stretch it comes nearest at 1.64 eV, where ε is 0.50 + 1.1i along a, 0.35 + 0.73i along b and −0.21 + 0.39i along c."]}, "run_times": {"this_property": ["r²SCAN single point with independent-particle optics (8 atoms, 336 k-points, 168-point k-mesh for the optics, 105 bands, k·p interpolation between the k-points): 64 s on 4 vCPUs (AMD EPYC)."]}}